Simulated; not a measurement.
{"formula": "Tl2Pu2HfSe6", "space_group": "C2/m", "property": "refractive index and optical absorption", "method": {"name": "r²SCAN+rVV10 by independent particles, moved to HSE06's gap, without excitons, local fields, phonons or spin–orbit coupling", "program": "dft", "known_error": "We have no test on magnets, and in our tests on 54 other crystals with direct gaps over 1.2 eV, it missed the refractive index measured below the gap by 3% on average."}, "notes": ["Spin–orbit coupling, which is left out, splits a partly filled f shell, and may change the gap and this spectrum markedly.", "The onsets share the error of HSE06's gap. We have no test on such magnets, and in our tests on four magnetic dioxides of actinides HSE06 missed the measured gap by 0.3 eV on average.", "The remaining notes are on the crystal's structure and ground state.", "A partly filled 5f shell has several states in r²SCAN, and a calculation can end in one that is up to 0.1 eV per atom above the lowest, with another gap and another ranking of the magnetic orders.", "r²SCAN puts the filled 5f levels of plutonium too high and the empty ones too low, so the real gap may be much wider than r²SCAN's.", "r²SCAN+rVV10 can choose the wrong magnetic order, or give one to a crystal that really has none."], "caution": "Some of these results are doubtful; see the notes after them.", "structure": {"cell": {"a": 7.175, "b": 12.236, "c": 7.987, "beta": 107.83}, "sites": [["Tl", "4g", 0, 0.1714, 0], ["Pu", "4h", 0, 0.3328, 0.5], ["Hf", "2c", 0, 0, 0.5], ["Se", "4i", 0.2378, 0, 0.2956], ["Se", "8j", 0.2265, 0.1544, 0.7037]], "relaxed_in": "r²SCAN+rVV10", "starting_structure": "a calculated one from the Alexandria database"}, "values": {"refractive_index_at_long_wavelengths": 2.61, "electronic_permittivity": 6.81, "refractive_index_at_589_nm": 2.88, "refractive_index_at_589_nm_by_polarisation": {"perpendicular to the ab plane": 2.68, "along a": 2.93, "along b": 3.03}, "birefringence_at_long_wavelengths": 0.167, "birefringence_at_589_nm": 0.348, "abbe_number": null, "onset_of_direct_absorption_at_1_per_μm_eV": 2.29, "onset_above_band_gap_eV": 0.71, "onset_of_direct_absorption_at_10_per_μm_eV": 2.93, "direct_absorption_at_589_nm_per_μm": 0.15, "efficiency_of_an_ideal_solar_cell_0.5_μm_thick_by_direct_absorption_percent": 11.3}, "ground_state": {"method": "r²SCAN+rVV10", "program": "dft", "energy_above_hull_meV_per_atom": 28, "magnetic_order": "ferromagnetic", "kind_of_order_is_decided_in_this_method": false}, "notes_on_the_results": {"notes": ["Every transition is moved up by 1.47 eV, which makes the least direct gap 2.01 eV, as in HSE06. The band gap in HSE06 is 1.58 eV, and without phonons nothing is absorbed between the two.", "The transition across r²SCAN+rVV10's least direct gap, at Γ, is forbidden or nearly so: its Kane energy 2|p|²/m is under 0.01 eV. The first transition at that point whose mean Kane energy is 1 eV or more lies 1.22 eV higher.", "Some polarisation reaches 1 per μm at 2.28 eV, and at 2.40 eV all of them do, a spread of 0.12 eV. The first polarisation lies at 6° from a and the last nearly perpendicular to the ab plane, 90° apart.", "Up to 9 eV, the mean ε₂, smoothed by 0.1 eV, has peaks of 8.9 at 4.9 eV and 9.4 at 6.7 eV.", "Light of 589 nm lies above the direct gap, so the index there is the real part of a complex one, which we haven't tested and which can change fast with the wavelength. The mean index rises by 0.2191 from 656 to 486 nm, for an Abbe number of 8.6, which doesn't count, since the crystal absorbs at or near those wavelengths.", "The mean indices, the absorption, its onsets and the efficiency are from n and k averaged over the three principal polarisations, whose permittivities are the eigenvalues of the complex tensor. The electronic permittivity is the mean of those eigenvalues in the static limit, and so needn't be the mean index squared. At 589 nm the three polarisations have indices of 2.68, 2.93 and 3.03, and coefficients 4πk/λ of 0.02, 0.06 and 0.36 per μm. The onsets that are given for single polarisations are for linear ones, which needn't be these. Where the polarisations differ much, a real film or powder can be far from their mean, depending on its grains' size and orientation.", "Sunlight (AM1.5G) offers 26.1 mA/cm² above the band gap of 1.58 eV, of which a film 500 nm thick on a mirror, with no reflection at its front, absorbs 9.7 by direct transitions. With only the radiative loss of a perfect absorber with that gap, a film's efficiency would be 11.3%. With so indirect a gap a real film also absorbs with a phonon's help, as silicon does, and could be far more efficient. That is as uncertain as the absorption near the edge.", "The shift exceeds the gap that it corrects, so the strength of the absorption near the edge is uncertain. Where that absorption is strong, the index is uncertain too, even at long wavelengths. In a magnet one shift for all transitions is crude, and those within an ion's own shell, which colour many such crystals, are missing. With Tl and Pu, spin–orbit coupling could lower the edge by anything from almost nothing to about 1.2 eV, and no value from this spectrum is corrected for that. If p, d or f levels of Tl and Pu form a band edge, spin–orbit coupling mixes them, which can brighten a weak or forbidden transition, though not one that parity forbids, and can shrink the spread between polarisations. r²SCAN+rVV10 misplaces the f levels of Pu, so the transitions from or to them are unreliable.", "The remaining notes are on the crystal's structure and ground state.", "The ground state's moments on plutonium are the spins alone, without the orbital moments that spin–orbit coupling brings. The real moments on plutonium, and their order, may be quite different, or they may vanish.", "The magnetic order is undecided, since the lowest states are too close to rank with confidence."]}, "run_times": {"this_property": ["HSE06 single point with band energies, 2 runs (11 atoms, 3×3×3 k-mesh, bands at 5 k-points, spin-polarised): 9.2 to 9.7 min each on 16 vCPUs (Intel Xeon).", "PBEsol+U single point, 2 runs (11 atoms, 8 k-points, spin-polarised): 19 to 50 s each on 4 vCPUs (Intel Xeon).", "PBEsol+U search for the lowest filling of the orbitals (11 atoms, 8 k-points, spin-polarised, light settings): 1.7 min on 4 vCPUs (Intel Xeon).", "r²SCAN+rVV10 single point with independent-particle optics, 2 runs (11 atoms, 192 k-points, spin-polarised): 3.5 min (1 k-point for the optics, 47 empty bands) and 23 min (88 empty bands, k·p interpolation between the k-points) on 16 vCPUs (Intel Xeon).", "Together these used 12 vCPU-hours."]}}